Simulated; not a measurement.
{"formula": "Tb4OsBr4", "space_group": "C2/c", "property": "band gap", "method": {"name": "HSE06, without phonons or spin–orbit coupling, but for the values that name the coupling", "program": "our DFT code", "known_error": "In our tests on 13 compounds of Ru, Rh or Os without moments, to which it gave under 2.3 eV, HSE06's gap was always wider than the measured one, by 0.35 eV on average."}, "notes": ["HSE06's band edges were sought on its k-mesh, at points where the ground state's bands lie at or near their edges, and where its own levels pointed to a narrower gap. So a place that symmetry doesn't fix is usually taken from those bands, and is only rough.", "Real 4f levels can lie within the gap, and absorb light below it.", "Coordinates of k are in the reciprocal axes of the conventional cell.", "The remaining notes are on the crystal's structure and ground state.", "Tb is calculated as trivalent, with its 4f electrons held in the core, so their moment and levels are left out. Its PAW file is pslibrary's, regenerated with an added f projector that was set by agreement with VASP.", "The ground state's values with spin–orbit coupling are our DFT code's without it, plus the changes that VASP finds in r²SCAN, since our DFT code can't add it with our PAW files that hold 4f electrons in the core."], "caution": "The crystal's structure or ground state is in some doubt; see the notes after the results.", "values": {"band_gap_eV": 1.22, "gap_type": "indirect, but nearly direct", "valence_top_at": "zone-boundary point k = (1, 0, 0)", "conduction_bottom_at": "near k = (0.44, 0, 0.01)", "least_direct_gap_eV": 1.25, "least_direct_gap_at": "zone-boundary point k = (0.5, 0.5, 0)", "band_gap_with_spin_orbit_eV": 1.08, "least_direct_gap_with_spin_orbit_eV": 1.12}, "structure": {"cell": {"a": 12.574, "b": 12.449, "c": 6.536, "beta": 90.89}, "sites": [["Tb", "8f", 0.0766, 0.1757, 0.4906], ["Tb", "8f", 0.1744, 0.0767, 0.009], ["Os", "4e", 0, 0.9952, 0.25], ["Br", "8f", 0.1168, 0.3038, 0.0867], ["Br", "8f", 0.1952, 0.3884, 0.5888]], "relaxed_in": "r²SCAN+rVV10", "starting_structure": "a guess, made by putting other elements into another crystal's structure, and relaxing or resizing it with learned potentials"}, "ground_state": {"method": "r²SCAN+rVV10", "program": "our DFT code", "energy_above_hull_meV_per_atom": 0, "band_gap_eV": 0.84, "band_gap_with_spin_orbit_eV": 0.7, "magnetic_order_without_4f_moments": "none"}, "notes_on_the_results": {"notes": ["At their nearest, the two edges' k-points lie 0.28 Å⁻¹ apart.", "The gap with spin–orbit coupling is HSE06's, less the 0.14 eV that the coupling takes from the gap in VASP's r²SCAN on this structure. That is only an estimate, and may be too wide, since VASP's band edges weren't searched for. The least direct gap with it is estimated in the same way. The coupling can't be added in our DFT code, since our PAW files with 4f electrons in the core are only scalar-relativistic.", "The remaining notes are on the crystal's structure and ground state.", "The ground state's band edges weren't searched for again with spin–orbit coupling, so its gap with that may be too wide."]}, "run_times": {"this_property": ["Our DFT code, HSE06 single point with band energies (18 atoms, 36 k-points, bands at 6 k-points): 6.3 min on 32 vCPUs (Intel Xeon).", "Our DFT code, HSE06 single point (18 atoms, 36 k-points): 2.7 min on 32 vCPUs (Intel Xeon).", "Together these used 4.8 vCPU-hours."]}}